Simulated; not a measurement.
{"formula": "BaCrO4", "space_group": "Pnma", "property": "the gap and the moments in a hybrid functional", "method": {"name": "a hybrid functional, starting from the crystal as relaxed in r²SCAN", "program": "dft", "settings": {"hybrid": "B3LYP"}, "run_in": "B3LYP", "as_run": ["The DFT code calculated the crystal as relaxed in r²SCAN, with no atom moved, in B3LYP, which has 20% exact exchange at every range, with parameters fitted to molecules."], "in_general": "Bands and any moments are made self-consistent in the hybrid from the ground state's magnetic order, with atoms held and without spin–orbit coupling. The less a crystal screens, the more exact exchange it needs. In our tests against 125 nonmagnetic solids' measured gaps, HSE06 was mostly nearer where PBE0 gave under 5 eV, which averaged 0.5 too wide. PBE0 was nearer above. Beyond 6.5 eV both fell short. The DFT code gives the levels and the moments, and our own scripts find the band edges among them."}, "notes": ["The DFT code calculated the crystal as relaxed in r²SCAN, with no atom moved, in B3LYP, which has 20% exact exchange at every range, with parameters fitted to molecules."], "structure": {"cell": {"a": 9.102, "b": 5.534, "c": 7.337}, "sites": [["Ba", "4c", 0.1836, 0.25, 0.1556], ["Cr", "4c", 0.058, 0.25, 0.6939], ["O", "4c", 0.1822, 0.25, 0.5334], ["O", "4c", 0.3907, 0.25, 0.8856], ["O", "8d", 0.0816, 0.0091, 0.8222]], "relaxed_in": "r²SCAN", "starting_structure": "a calculated one from the Materials Project"}, "values": {"band_gap_by_B3LYP_in_eV": 4.7}, "notes_on_the_results": {"notes": ["Band gap (B3LYP): 4.70 eV, indirect, from the zone-boundary point k = (0.5, 0, 0.5) to Γ. The least direct gap is 4.72 eV, at Γ. r²SCAN's own gap is 3.24 eV, and its least direct gap is 3.26 eV. Here k is in the reciprocal axes of the conventional cell."]}, "run_times": {"this_calculation": ["B3LYP single point with band energies (24 atoms, 18 k-points, bands at 6 k-points): 2.6 min on 16 vCPUs (Intel Xeon)."]}}